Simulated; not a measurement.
{"step": "Rh(acac)(CO)2* → Rh(CH3C(O)CHC(CH2)O)(CO)2* + H*", "covered_by": "CH3*, 10 in the cell, or 5.6 a nm²", "abbreviations": {"acac": "acetylacetonate, C5H7O2"}, "face": "Rh(211)", "about": "Part of a network of reactions for the thermal atomic layer deposition of Rh on itself. The slab was cut from the crystal at rev-vdW-DF2's lattice (a = 3.811 Å), and is 8.4 Å thick, with its lowest 50% of atoms held. It has (111) terraces three atoms wide, between (100) steps. In rev-vdW-DF2's tests of this slab with Cl, CO and an adatom, a finer k-mesh than the energies' moved an energy of adsorption by up to 0.02 eV (1.3%), a wider cell (where the site was the same) by 0.006 eV (0.4%), and more held layers by 0.03 eV (1.7%), where the percentages are of those energies' mean size. The clean slab has no moment in rev-vdW-DF2, but r²SCAN+rVV10 has a magnetic state that is 2 meV an atom lower, which isn't used.", "method": "Plane-wave PAW DFT in our DFT code. rev-vdW-DF2 made the structures and vibrations, from starts that learned potentials proposed, and r²SCAN+rVV10, optB88-vdW and RPBE are single points on those structures. optB88-vdW is close kin to rev-vdW-DF2, so their agreement shows little. RPBE has no dispersion, so it binds large fragments too weakly, to the slab and to each other. A star marks what is adsorbed. Energies are electronic, with no zero-point energy unless they say so. PET-MAD ran with D3 dispersion. The slab is Rh120, with its lowest 60 atoms held, in a cell of 1.78 nm² by 27.5 Å, with a dipole correction. Its k-mesh is 2×2 shifted for structures and 2×2 shifted for energies, which are extrapolated from a Gaussian smearing of 0.2 eV. Each energy had a search for lower electronic states. rev-vdW-DF2's also tested for a magnet, and the other methods have spin only where it found one. In a bond or a structure the slab's atoms are marked (s) and the layer's (l), and z is from the slab's highest atom under the layer alone. Atoms count as bonded within 1.22 times the sum of their covalent radii plus 0.1 Å, and hollows of different stacking aren't told apart. Wavenumbers are with the slab held still, so by the reduced mass the stretch of a bond to one of its atoms is too low, by up to about half where that atom is much the lighter. The layer is held still too, so the stretch of a heavy atom's bond to one of its light atoms can be several times too low. The layer's copies are spectators, and whatever the equation names is added to them. Every structure has that same count, which stay whole on the slab but are arranged anew, and its energy is taken against the layer alone, as its own search arranged it, which needn't be the lowest way. What is added can squeeze the spectators into the rest of a small cell, which can cost more than on a wide face at this coverage. Only a metal atom that is added, bare or in a complex, may bond to spectators, and not if one of its ligands is their like. Any other bond to one counts as another species, and so as another step. Whether such a layer would form, or last at a process's temperature, isn't tested here. Each reactant and product is at its lowest found, in a cell of its own with the whole layer. But Rh(acac)(CO)2* was sought by landing the free molecule, so a lower form may lie behind a barrier. A path may pass through such a form, and the values still count from the given one.", "the_layer_alone_in_rev-vdW-DF2": {"copies_by_their_bonds": {"C to 1 Rh": 6, "C to 2 Rh; H to 1 Rh": 4}}, "search": "The learned potential PET-MAD began 18 scans and 40 guesses with the bonds half made, tried tops in 64 further arrangements of the spectators, and refined the lowest. DFT tried 2 of its lowest paths, and a lower one may exist. Moves between sites, of the spectators too, are taken to be faster than the step.", "known_errors": ["Against 15 barriers of small molecules on Ru, Rh, Ir and NiAl, derived from measurements (three are those of functionals that match molecular beams, one of them RPBE), the mean absolute error was 0.41 eV (46% of the mean size) in rev-vdW-DF2, 0.50 (55%) in r²SCAN+rVV10, 0.35 (39%) in optB88-vdW and 0.16 (18%) in RPBE. On average rev-vdW-DF2 put the 7 from the gas 0.56 eV (77%) too low, the 5 splittings on the surface 0.29 eV (31%) too low and the 3 recombinations 0.28 eV (22%) too high. In rev-vdW-DF2, 29 differences between them of over 0.2 eV (0.87 on average) were 58% off, and 86% had the right sign. So rev-vdW-DF2 missed our pass mark (0.2 eV and 25%, with differences under 50% off and 85% right in sign). RPBE met it. Trends between faces are barely tested. No measured case had a halogen, a precursor or a large ligand, or was on Mo or a silicide.", "In all 26 whole reactions that were checked against tabulated enthalpies (of metal halides, carbonyls and RuO₄), all four methods put the way from the gaseous precursor to the film too far uphill, by a mean 1.6 to 1.9 eV a molecule (47% to 57% of the mean size). Their spread doesn't show this error, and how it's shared among the steps is unknown.", "That check is of clean faces. Among spectators only two values were checked, water's binding among O on Ru and CO's barrier to burning among O on Rh (with 0.44 of a layer, against the measured 0.5), and the mean absolute error was 0.18 eV (20% of the mean size) in rev-vdW-DF2, 0.33 (37%) in r²SCAN+rVV10, 0.18 (21%) in optB88-vdW and 0.27 (30%) in RPBE. These are too few for a pass.", "A lower arrangement may exist. A fragment that is no step's reactant has seldom had such a start.", "Of 161 random states and tops on covered faces, a search twice as long from another seed found one lower by over 0.1 eV for 29 (18%), by 1.12 eV at most, and only a higher one for 25. It found one for 1 of the 2 that had none.", "In 14 random cases with no spin in the narrower cells, VASP's r²SCAN+rVV10 gave the saddles' heights over their two ends within 0.008 eV of this program's on average (1.0% of their mean size), and 0.04 eV at worst."], "outcome": "The top is a saddle that was converged on DFT's forces, with a negative curvature along its mode. DFT relaxations from its two sides gave the structures before and after it. Those could stop at 0.05 eV/Å, so either may be a shelf and no true minimum.", "top_above_the_reactants_eV": {"covered": {"rev-vdW-DF2": 0.52, "r²SCAN+rVV10": 0.44, "optB88-vdW": 0.62, "RPBE": 0.61, "range": "0.18 eV, 33% of their mean size (0.18 eV without RPBE)"}, "clean": {"rev-vdW-DF2": 0.53, "r²SCAN+rVV10": 0.47, "optB88-vdW": 0.67, "RPBE": 0.84}}, "top_above_the_free_molecule_eV": {"covered": {"rev-vdW-DF2": -1.82, "r²SCAN+rVV10": -2.53, "optB88-vdW": -1.71, "RPBE": 1.81, "range": "4.34 eV, 221% of their mean size (0.82 eV without RPBE)", "signs": "differ, but only by RPBE's"}, "clean": {"rev-vdW-DF2": -3.59, "r²SCAN+rVV10": -4.3, "optB88-vdW": -3.4, "RPBE": -0.84}}, "rise_of_the_top_from_the_clean_face_eV": {"rev-vdW-DF2": 1.78, "r²SCAN+rVV10": 1.77, "optB88-vdW": 1.69, "RPBE": 2.66, "range": "0.97 eV, 49% of their mean size (0.09 eV without RPBE)", "signs": "agree"}, "entrance": "PET-MAD pressed the molecule through the layer onto the slab and lifted it off in several ways, and DFT relaxed only the highest point of the lowest one or two, with the height of its centre held and springs that keep its bonds from stretching far, which can raise it. A point whose layer then moved by over 0.8 Å is passed over, so the easiest way in may be lower. It lay 4.1 Å from the slab, and at -0.50 eV against the free molecule in rev-vdW-DF2. So no clear barrier over the gas was seen, but the potential may hide one further in. The layer moved by up to 0.5 Å in that relaxation, so a point further in may lie higher.", "rates": {"about": "By transition-state theory, at kT/h over the highest in free energy of the top and the two sides, with no tunnelling, diffusion or count of equivalent paths. Where two fragments meet, a constant is per site, and is to be multiplied by both coverages. The adsorbate's atoms vibrate harmonically on a rigid slab, with imaginary modes and those under 50 cm⁻¹ raised to that, which understates the entropy of what is loosely bound. They leave out the layer's own vibrations and the entropy of its arrangements. The products apart have no energy here, so no rise to them is counted.", "°C": [200, 300, 400], "forward": {"rev-vdW-DF2_zero_point_change_to_the_top_eV": -0.14, "rev-vdW-DF2_prefactor_over_the_top_at_300_°C_per_s": "1.4e+12", "log10_rate_constant_per_s": {"rev-vdW-DF2": [8.0, 8.7, 9.3], "r²SCAN+rVV10": [8.9, 9.5, 9.9], "optB88-vdW": [7.0, 7.9, 8.6], "RPBE": [7.1, 8.0, 8.6], "range": [1.9, 1.6, 1.3], "range_without_RPBE": [1.9, 1.6, 1.3]}}, "from_the_gas": {"about": "Of an ideal gas that is trapped at every collision, and then either leaves or takes this step, on 15 sites a nm². It assumes a free way to where the path begins, which may be a ready hole in the layer, so the real chance may be orders of magnitude lower.", "collisions_per_site_and_s_at_10_Pa": [5000.0, 4600.0, 4200.0], "log10_chance_per_collision_if_the_way_in_is_free": {"rev-vdW-DF2": [0.0, 0.0, 0.0], "r²SCAN+rVV10": [0.0, 0.0, 0.0], "optB88-vdW": [0.0, 0.0, 0.0], "RPBE": [-25.2, -22.0, -19.7], "range": [25.2, 22.0, 19.7], "range_without_RPBE": [0.0, 0.0, 0.0]}}}, "in_rev-vdW-DF2": {"apart": {"Rh(acac)(CO)2*": "Rh to 5 Rh; C to 1 Rh (×4); O to 1 Rh"}, "along_the_path": {"before": {"eV_against_the_top_on_the_structures_mesh": -0.05, "parting_C11–H14_Å": 1.18, "bonded": "Rh to 5 Rh; C to 1 Rh (×4); H to 1 Rh; C to 2 Rh"}, "top": {"eV_against_the_top_on_the_structures_mesh": 0.0, "parting_C11–H14_Å": 1.39, "bonded": "Rh to 5 Rh; C to 1 Rh (×4); H to 1 Rh; C to 2 Rh"}, "after": {"eV_against_the_top_on_the_structures_mesh": -0.4, "parting_C11–H14_Å": 2.62, "bonded": "Rh to 5 Rh; C to 1 Rh (×4); H to 3 Rh; C to 2 Rh"}}, "at_the_top": {"bonds_to_the_slab_Å": {"Rh1–Rh(s)": [2.6, 2.66, 2.7, 2.75, 2.87], "C8–Rh(s)": [2.18], "C10–Rh(s)": [2.44], "C11–Rh(s)": [2.26], "H14–Rh(s)": [1.72], "C16–Rh(s)": [1.98], "C18–Rh(s)": [2.02, 2.32]}, "own_bonds_Å": {"C2–C6": 1.5, "Rh1–O7": 2.23, "C6–O7": 1.25, "C6–C8": 1.47, "C8–C10": 1.48, "C10–C11": 1.48, "C11–H14": 1.39, "Rh1–O15": 2.18, "C10–O15": 1.29, "Rh1–C16": 2.05, "C16–O17": 1.18, "Rh1–C18": 2.03, "C18–O19": 1.2}, "bader_charge_e": -0.62, "bader_charges_e": {"Rh1": 0.53, "C2": 0.01, "C6": 0.87, "O7": -1.06, "C8": -0.13, "C10": 0.71, "C11": -0.11, "O15": -1.06, "C16": 0.85, "O17": -1.09, "C18": 0.73, "O19": -1.11}, "work_function_eV": {"the_layer_alone": 4.57, "with_it": 4.51}, "wavenumbers_cm-1": "599i 69 75 81 94 99 113 132 149 162 177 207 215 222 234 241 279 343 348 368 375 387 393 421 428 447 457 524 580 646 686 837 890 895 946 970 1001 1086 1096 1150 1199 1307 1336 1373 1390 1406 1419 1545 1597 1664 1812 2941 2977 3004 3016 3054 3062", "to_the_nearest_spectators_Å": ["O19–H(l) 2.30", "H9–H(l) 2.34", "O17–H(l) 2.54"], "structure_Å": "Rh1 0.00 0.00 0.88; C2 -2.59 -0.95 4.27; H3 -3.60 -1.28 4.00; H4 -2.62 0.05 4.73; H5 -2.20 -1.67 5.01; C6 -1.68 -0.95 3.07; O7 -0.85 -0.03 2.94; C8 -1.76 -2.10 2.16; H9 -2.52 -2.83 2.46; C10 -0.45 -2.71 1.85; C11 -0.26 -4.16 2.06; H12 -0.90 -4.59 2.85; H13 0.80 -4.40 2.21; H14 -0.41 -5.17 1.12; O15 0.58 -1.96 1.63; C16 1.85 0.69 1.42; O17 2.32 0.92 2.48; C18 -0.78 1.87 0.89; O19 -0.49 2.77 1.63; Rh(s) -0.23 1.60 -1.34; Rh(s) 0.29 -1.07 -1.47; Rh(s) 2.20 0.69 -0.53; Rh(s) -1.99 -1.56 0.06; Rh(s) -2.49 1.18 0.07; Rh(s) -1.22 -4.13 0.01; H(l) -0.04 5.02 1.53; H(l) -3.76 -4.67 1.70; H(l) 4.85 0.83 2.44"}}, "notes": ["The two faces' tops are bound in unlike ways, so their difference includes a change of path.", "In RPBE the reactant lies above the free molecule at this structure, so barriers and rates from that state mean little there."], "doubts": ["Some of these results are doubtful; see the notes after them."], "notes_on_the_results": {"doubts": ["In rev-vdW-DF2 1 of 4 starts of Rh(acac)(CO)2* on the clean face didn't stay as they were. The lowest of those became Rh(CO)2* + acac*, 0.12 eV above the given state, which may be short-lived."]}, "run_times": ["a search for a fragment's layers with the learned potential PET-MAD (240 atoms): 11,881 s on 16 vCPUs (Intel Xeon).", "anneals by molecular dynamics, and relaxations with a learned potential, and not DFT (160 atoms): 40 s on one shared H100.", "relaxations with a learned potential, and not DFT (160 atoms): 2 s on one shared H100.", "rev-vdW-DF2 relaxation of a slab in our DFT code, 4 runs (160 atoms): 486 to 2,025 s each on 16 vCPUs (AMD EPYC, Intel Xeon).", "rev-vdW-DF2 single point on a slab in our DFT code, with a search for lower electronic states, 4 runs (160 to 179 atoms): 374 to 825 s each on 16 vCPUs (AMD EPYC, Intel Xeon).", "a search for a fragment's poses with the learned potential PET-MAD (139 atoms): 3,002 s on 16 vCPUs (Intel Xeon).", "a search for a step's saddles with the learned potential PET-MAD, 2 runs (139 to 179 atoms): 1,036 to 2,437 s each on 16 vCPUs (AMD EPYC).", "a search for a fragment's poses among spectators with the learned potential PET-MAD (179 atoms): 2,670 s on 16 vCPUs (AMD EPYC).", "rev-vdW-DF2 search for a saddle and its ends in our DFT code, with the learned potential PET-MAD choosing the steps (179 atoms): 3,761 s on 16 vCPUs (Intel Xeon).", "r²SCAN+rVV10 single point on a slab in our DFT code, with a search for lower electronic states, 2 runs (160 to 179 atoms): 283 to 323 s each on 16 vCPUs (AMD EPYC).", "optB88-vdW single point on a slab in our DFT code, with a search for lower electronic states, 2 runs (160 to 179 atoms): 97 to 205 s each on 16 vCPUs (AMD EPYC, Intel Xeon).", "RPBE single point on a slab in our DFT code, with a search for lower electronic states, 2 runs (160 to 179 atoms): 133 to 181 s each on 16 vCPUs (AMD EPYC, Intel Xeon).", "rev-vdW-DF2 force constants of an adsorbate by finite differences in our DFT code, 4 runs (179 atoms): 1,664 to 3,752 s each on 16 vCPUs (Intel Xeon)."]}